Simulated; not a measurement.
{"series": "Guests making the same hops into vacancies of amorphous Ni₅₀Ta₅₀, in which only the guest changes", "guest": "Be", "host": "amorphous Ni₅₀Ta₅₀", "what": "One Be atom on a site of Ni or Ta, hopping into a vacancy of that site's element beside it. A real glass needn't diffuse by vacancies, which can close up, above all when it's warm.", "method": "Plane-wave PAW DFT in our DFT code, in neutral cells at the host's own lattice, with a Gaussian smearing of 0.1 eV and no vibrational terms. r²SCAN relaxed the atoms to about 0.025 eV/Å, and ran climbing-image elastic bands to 0.06, at the one k-point (¼, ¼, ¼) and without the program's default test that a top has only one unstable direction. Its energies are single points with a search for lower electronic states, on a shifted 2×2×2 mesh, with a smooth cutoff centred on 510 eV, and are extrapolated to no smearing. PBEsol and RPBE have the same structures, scaled to the host's volume in that functional, with no relaxation or search of their own, so a very low barrier can come out negative. They start from r²SCAN's state, or for a foreign guest from V to Ni afresh, with a moment on it.", "search": "The learned potential PET-MAD-S 1.6 tried 96 random vacancies, each with up to three of its nearest like atoms. 76 stayed open at both ends of a hop with a barrier, and each took its easiest such hop. r²SCAN ran 12 of them for the host's own atom, and these are among those that it confirmed. So they aren't a fair sample of all its sites, and probably favour that atom over a guest. A guest starts from that atom's band. The potential also relaxed three bowed paths for it, and r²SCAN ran the lowest that went another way, if that was about as low. Other neighbours' hops, and the vacancy's way back round the guest, weren't tried.", "definitions": "The substitution energy is that of exchanging a host atom for the guest, with both elements as reservoirs. It and the binding count from any lower state to which the host relaxed once its atom was put back (host_settled_by_eV). A vacancy's formation energy is against its own element too. The binding is positive where the guest makes the vacancy cheaper to form. The barrier is the path's top over its start. The activation over the host's own atom is the guest's barrier, less that atom's on the same hop and less the binding. An element's reference is its crystal, relaxed in each functional: hexagonal close-packed Be; face-centred cubic Ni (μB an atom: 0.7 in r²SCAN, 0.6 in PBEsol, 0.7 in RPBE); body-centred cubic Ta. A rate is (kT/h) exp(−barrier/kT), with that prefactor assumed, for a guest that is already at the start. It ignores the hop back, and so is no rate of diffusion. Neighbours lie within 0.45 Å of the sum of the two covalent radii. Charges and volumes are Bader's, and are null where the program warned of unstable basins at or beside the guest, and for Be, whose charges proved erratic. Moments are Hirshfeld's, and in a host that is otherwise no magnet a small one on the cell alone may be an artefact. atoms_near lists those within 3.6 Å of the guest, by their x, y and z from it in Å. band is at the one k-point, and gives each image's distance of the guest from its start in Å, and its energy in eV. Of the other bands, an unfinished one was usually stopped as too high, so its top is no saddle, and one to no well ends under 0.05 eV below its top. band's_warnings are the program's own codes. estimated_change_at_a_relaxed_volume_eV comes from the pressures and the bulk modulus, and isn't included in any value.", "lab_check": "This missed its check. In 14 cases in glasses of metals alone, changes between guests in the main method's mean activation over the host's own atom were set against those in measured activation energies of diffusion (Hahn et al., 1987; Dörner and Mehrer, 1991; Sharma et al., 1994; Faupel et al., 2003). They were off by a mean of 0.28 eV, or 99% of their measured size, and 3 of the 6 over 0.3 eV had the right sign. No barrier, binding, substitution energy or vacancy's energy was checked by itself.", "known_errors": "Sites differ, and one guest's barriers in one host scatter by a median 60% of their mean. A missed path leaves a barrier too high. Twice as many bowed paths from another seed moved 48 barriers by a mean of 0.000 eV (0.0% of their mean size). Going from the one k-point to the mesh moved 1309 barriers of voids and vacancies by a mean of 0.05 eV (5% of their mean size), and a 3×3×3 mesh then moved 16 voids' barriers by a mean of 0.02 eV (1% of their mean size). VASP's r²SCAN, on the same structures, differed from 23 barriers by a mean of 0.005 eV (0.5% of their mean size). The test of a top's order left 13 voids' barriers unchanged, 12 of them in metallic glasses. Three more, in trial cells of nitrides, gave no comparison, as the repeat found a lower start. No larger cell was tried.", "the_host": {"cells": "3 periodic cells with no surface, chosen from four or five for a low energy and no strong Bragg peak, though so small a cell can be partly ordered or demixed. Learned potentials quenched them from the melt (NEP89, under 1 GPa, at about 2 and 8 K/ps). The learned PET-MAD-S 1.6 annealed each briefly and kept whichever of 450 or more local disturbances, swaps of unlike atoms among them, lowered it, and r²SCAN relaxed it to about zero stress. Such a glass can still settle further, and a deposited film can be more porous, less pure or crystalline.", "atoms_in_a_cell": {"Ni": 50, "Ta": 50}, "in_r²SCAN_without_spin": {"density_g_cm3": 13.91, "one_cell's_rough_bulk_modulus_GPa": 230, "states_at_the_Fermi_level_per_eV_and_atom": 0.83, "mean_Bader_charges_e": {"Ni": -0.81, "Ta": 0.81}}}, "over_the_hops": {"on_Ni_sites": {"substitution_energy_eV": {"count": 2, "mean": {"r²SCAN": 0.09, "PBEsol": 0.2, "RPBE": 0.15}, "r²SCAN's_range": [0.06, 0.13], "r²SCAN's_standard_error": 0.04, "methods'_agreement_beyond_0.05_eV": {"on_each_member's_sign": {"agree": 2, "disagree": 0}, "on_each_pair's_order": {"agree": 1, "disagree": 0}}}, "binding_to_the_vacancy_eV": {"count": 2, "mean": {"r²SCAN": -0.2, "PBEsol": -0.18, "RPBE": -0.19}, "r²SCAN's_range": [-0.06], "r²SCAN's_standard_error": 0.15, "methods'_agreement_beyond_0.05_eV": {"on_each_member's_sign": {"agree": 1, "disagree": 0, "too_close_to_tell": 1}, "on_each_pair's_order": {"agree": 1, "disagree": 0}}}, "barrier_eV": {"count": 2, "mean": {"PBEsol": 1.6, "RPBE": 1.44}, "r²SCAN's_range": [0.85], "r²SCAN's_standard_error": 0.78, "methods'_agreement_beyond_0.05_eV": {"on_each_member's_sign": {"agree": 2, "disagree": 0}, "on_each_pair's_order": {"agree": 1, "disagree": 0}}}, "activation_over_the_host's_own_atom_eV": {"count": 2, "mean": {"PBEsol": 0.28, "RPBE": 0.29}, "r²SCAN's_range": [0.27], "r²SCAN's_standard_error": 0.04, "methods'_agreement_beyond_0.05_eV": {"on_each_member's_sign": {"agree": 2, "disagree": 0}, "on_each_pair's_order": {"agree": 0, "disagree": 0, "too_close_to_tell": 1}}}}, "on_Ta_sites": {"substitution_energy_eV": {"count": 2, "mean": {"r²SCAN": -0.04, "PBEsol": -0.01, "RPBE": -0.03}, "r²SCAN's_range": [-0.05, -0.03], "r²SCAN's_standard_error": 0.01, "methods'_agreement_beyond_0.05_eV": {"on_each_member's_sign": {"agree": 0, "disagree": 0, "too_close_to_tell": 2}, "on_each_pair's_order": {"agree": 0, "disagree": 0, "too_close_to_tell": 1}}}, "binding_to_the_vacancy_eV": {"count": 2, "mean": {"r²SCAN": -0.43, "PBEsol": -0.42, "RPBE": -0.34}, "r²SCAN's_range": [-0.49, -0.36], "r²SCAN's_standard_error": 0.07, "methods'_agreement_beyond_0.05_eV": {"on_each_member's_sign": {"agree": 2, "disagree": 0}, "on_each_pair's_order": {"agree": 1, "disagree": 0}}}, "barrier_eV": {"count": 2, "mean": {"r²SCAN": 0.46, "PBEsol": 0.38, "RPBE": 0.43}, "r²SCAN's_range": [0.42, 0.5], "r²SCAN's_standard_error": 0.04, "methods'_agreement_beyond_0.05_eV": {"on_each_member's_sign": {"agree": 2, "disagree": 0}, "on_each_pair's_order": {"agree": 1, "disagree": 0}}}, "activation_over_the_host's_own_atom_eV": {"count": 2, "mean": {"r²SCAN": 0.69, "PBEsol": 0.66, "RPBE": 0.56}, "r²SCAN's_range": [0.53, 0.84], "r²SCAN's_standard_error": 0.16, "methods'_agreement_beyond_0.05_eV": {"on_each_member's_sign": {"agree": 2, "disagree": 0}, "on_each_pair's_order": {"agree": 1, "disagree": 0}}}}}, "hops": [{"hop": 1, "cell": 1, "between_sites_of": "Ni", "barrier_eV": {"r²SCAN": 0.85, "PBEsol": 0.78, "RPBE": 0.78}, "end_over_start_eV": {"r²SCAN": 0.24, "PBEsol": 0.25, "RPBE": 0.22}, "substitution_energy_eV": {"r²SCAN": 0.13, "PBEsol": 0.23, "RPBE": 0.18}, "binding_to_the_vacancy_eV": {"PBEsol": -0.33, "RPBE": -0.32}, "activation_over_the_host's_own_atom_eV": {"r²SCAN": 0.27, "PBEsol": 0.25, "RPBE": 0.27}, "barrier_of_the_host's_own_atom_eV": {"r²SCAN": 0.93, "PBEsol": 0.86, "RPBE": 0.83}, "vacancy's_formation_energy_with_no_guest_eV": {"r²SCAN": 1.58, "PBEsol": 1.68, "RPBE": 1.55}, "log10_of_the_hop's_rate_per_s": {"100 °C": {"r²SCAN": 1.4, "PBEsol": 2.4, "RPBE": 2.4, "spread": 1.0}, "400 °C": {"r²SCAN": 6.8, "PBEsol": 7.3, "RPBE": 7.3, "spread": 0.5}}, "in_r²SCAN": {"with_no_vacancy": {"distance_from_the_site_Å": 0.2, "neighbours": {"Ni": {"count": 2, "shortest_Å": 2.19, "mean_Å": 2.27}, "Ta": {"count": 7, "shortest_Å": 2.55, "mean_Å": 2.62}}, "charge_e": null, "moment_μB": 0.0}, "at_the_start": {"neighbours": {"Ni": {"count": 1, "shortest_Å": 2.24, "mean_Å": 2.24}, "Ta": {"count": 7, "shortest_Å": 2.46, "mean_Å": 2.55}}, "charge_e": null, "moment_μB": 0.0, "atoms_near": "Ni -0.55 1.10 1.87; Ta -2.16 -0.82 0.86; Ta 0.88 2.31 -0.07; Ta -0.22 0.25 -2.47; Ta 1.85 -0.17 1.75; Ta 0.00 -2.59 0.16; Ta 2.31 0.36 -1.14; Ta -2.07 1.65 -0.41; Ta -0.25 -1.72 3.02; Ta 1.42 -2.18 -2.36; Ni 3.02 -1.95 -0.05"}, "at_the_top": {"neighbours": {"Ta": {"count": 6, "shortest_Å": 2.37, "mean_Å": 2.65}}, "charge_e": null, "moment_μB": 0.0, "atoms_near": "Ta 0.58 1.28 -1.91; Ta 0.58 -2.02 1.30; Ta -1.53 -0.04 1.97; Ta -1.37 2.31 0.39; Ta 1.95 -1.34 -1.45; Ta -2.68 0.02 -1.50; Ta 2.91 1.10 -0.29; Ta -2.12 -2.38 -0.04; Ni 0.39 -3.12 -0.95; Ni 0.09 1.79 2.75; Ta 1.47 2.96 0.79; Ta -0.98 -1.92 -2.70; Ta 2.37 0.51 2.60"}, "moving_most_across_the_top": "the guest", "at_the_end": {"neighbours": {"Ni": {"count": 1, "shortest_Å": 2.39, "mean_Å": 2.39}, "Ta": {"count": 7, "shortest_Å": 2.43, "mean_Å": 2.52}}, "charge_e": null, "moment_μB": 0.0}, "jump_Å": 2.51, "neighbours_left_behind": 5, "other_atoms_that_moved_over_1_Å": [], "band": [[0.0, 0.0], [0.2, 0.13], [0.7, 0.59], [1.3, 0.89], [1.9, 0.66], [2.3], [2.5, 0.24]], "moved_with_spin": false, "rise_in_the_cell's_pressure_from_start_to_top_GPa": 0.15, "estimated_change_at_a_relaxed_volume_eV": {"barrier": 0.01}}}, {"hop": 2, "cell": 1, "between_sites_of": "Ni", "barrier_eV": {"RPBE": 2.11}, "end_over_start_eV": {"PBEsol": 1.75, "RPBE": 1.47}, "substitution_energy_eV": {"r²SCAN": 0.06, "PBEsol": 0.17, "RPBE": 0.11}, "binding_to_the_vacancy_eV": {"r²SCAN": -0.06, "PBEsol": -0.02, "RPBE": -0.07}, "activation_over_the_host's_own_atom_eV": {"PBEsol": 0.3, "RPBE": 0.3}, "barrier_of_the_host's_own_atom_eV": {"r²SCAN": 2.12, "PBEsol": 2.13, "RPBE": 1.87}, "vacancy's_formation_energy_with_no_guest_eV": {"r²SCAN": 0.81, "PBEsol": 0.81, "RPBE": 0.8}, "log10_of_the_hop's_rate_per_s": {"100 °C": {"r²SCAN": -19.7, "PBEsol": -19.7, "RPBE": -15.6, "spread": 4.1}, "400 °C": {"r²SCAN": -4.9, "PBEsol": -4.9, "RPBE": -2.7, "spread": 2.2}}, "in_r²SCAN": {"with_no_vacancy": {"distance_from_the_site_Å": 0.1, "neighbours": {"Ni": {"count": 6, "shortest_Å": 2.27, "mean_Å": 2.39}, "Ta": {"count": 5, "shortest_Å": 2.59, "mean_Å": 2.72}}, "charge_e": null, "moment_μB": 0.0}, "at_the_start": {"neighbours": {"Ni": {"count": 5, "shortest_Å": 2.25, "mean_Å": 2.32}, "Ta": {"count": 6, "shortest_Å": 2.55, "mean_Å": 2.8}}, "charge_e": null, "moment_μB": 0.0, "atoms_near": "Ni 0.94 -1.60 -1.28; Ni -1.59 1.53 -0.50; Ni -2.13 -0.62 0.54; Ni 2.34 0.25 -0.31; Ni -1.45 -0.30 -1.94; Ta -0.87 1.13 2.11; Ta 1.33 -1.74 1.36; Ta 0.98 0.84 -2.26; Ta 0.68 2.90 0.03; Ta 1.94 1.22 2.00; Ta -1.22 -2.72 -0.78; Ta -1.35 -2.36 2.22"}, "at_the_top": {"neighbours": {"Ni": {"count": 1, "shortest_Å": 2.39, "mean_Å": 2.39}, "Ta": {"count": 5, "shortest_Å": 2.32, "mean_Å": 2.45}}, "charge_e": null, "moment_μB": 0.0, "atoms_near": "Ta -1.11 2.03 -0.04; Ta 1.54 -1.66 -0.55; Ni -1.85 -0.18 -1.50; Ta -1.28 -2.08 0.28; Ta 1.87 1.75 0.21; Ta -0.37 -0.17 2.57; Ni 1.88 0.75 -1.96; Ni 0.75 -2.39 1.81; Ta -2.88 -0.17 1.28; Ta 2.46 -0.29 2.04; Ni 0.87 -1.11 -3.15; Ni 3.55 -0.30 -0.22"}, "moving_most_across_the_top": "the guest", "at_the_end": {"neighbours": {"Ta": {"count": 8, "shortest_Å": 2.36, "mean_Å": 2.58}}, "charge_e": null, "moment_μB": 0.0}, "jump_Å": 2.72, "neighbours_left_behind": 8, "other_atoms_that_moved_over_1_Å": [], "band": [[0.0, 0.0], [0.1, 0.08], [0.2, 0.24], [0.8, 1.04], [1.4, 2.06], [2.0, 2.45], [2.5, 2.22], [2.8, 1.86], [2.7, 1.76]], "moved_with_spin": false, "rise_in_the_cell's_pressure_from_start_to_top_GPa": 0.9, "estimated_change_at_a_relaxed_volume_eV": {"barrier": 0.05}}}, {"hop": 3, "cell": 2, "between_sites_of": "Ta", "barrier_eV": {"r²SCAN": 0.42, "PBEsol": 0.34, "RPBE": 0.4}, "end_over_start_eV": {"r²SCAN": -0.03, "PBEsol": -0.08, "RPBE": 0.01}, "substitution_energy_eV": {"r²SCAN": -0.05, "PBEsol": 0.01, "RPBE": 0.0}, "binding_to_the_vacancy_eV": {"r²SCAN": -0.36, "PBEsol": -0.34, "RPBE": -0.27}, "activation_over_the_host's_own_atom_eV": {"r²SCAN": 0.53, "PBEsol": 0.5, "RPBE": 0.41}, "barrier_of_the_host's_own_atom_eV": {"r²SCAN": 0.25, "PBEsol": 0.17, "RPBE": 0.26}, "vacancy's_formation_energy_with_no_guest_eV": {"r²SCAN": 1.51, "RPBE": 1.46}, "log10_of_the_hop's_rate_per_s": {"100 °C": {"r²SCAN": 7.2, "PBEsol": 8.3, "RPBE": 7.5, "spread": 1.1}, "400 °C": {"r²SCAN": 10.0, "PBEsol": 10.6, "RPBE": 10.2, "spread": 0.6}}, "in_r²SCAN": {"with_no_vacancy": {"distance_from_the_site_Å": 0.3, "neighbours": {"Ni": {"count": 2, "shortest_Å": 2.28, "mean_Å": 2.43}, "Ta": {"count": 7, "shortest_Å": 2.5, "mean_Å": 2.74}}, "charge_e": null, "moment_μB": 0.0}, "at_the_start": {"neighbours": {"Ni": {"count": 3, "shortest_Å": 2.25}, "Ta": {"count": 6, "shortest_Å": 2.63, "mean_Å": 2.72}}, "charge_e": null, "moment_μB": 0.0, "atoms_near": "Ni -1.69 0.75 -1.28; Ni -1.45 -1.79 -0.24; Ta 0.87 -2.11 1.31; Ta 2.57 -0.47 -0.37; Ni 1.83 1.88 -0.40; Ta 1.02 0.51 2.46; Ta -1.66 -0.43 2.11; Ta -0.44 2.72 -0.23; Ta 0.63 -1.89 -2.02; Ni -2.58 1.69 0.87"}, "at_the_top": {"neighbours": {"Ni": {"count": 2, "shortest_Å": 2.27, "mean_Å": 2.36}, "Ta": {"count": 4, "shortest_Å": 2.64, "mean_Å": 2.74}}, "charge_e": null, "moment_μB": 0.0, "atoms_near": "Ni -2.09 0.85 -0.16; Ni 1.73 1.60 0.67; Ta 0.72 -2.32 -1.03; Ni -1.48 -2.04 0.93; Ta -0.52 2.47 0.92; Ta 2.51 -0.73 0.63; Ta -2.07 -1.48 -1.47; Ni 1.76 -0.28 -2.48; Ni -1.20 2.66 -1.51; Ni -1.89 0.61 -2.66; Ta 0.80 -2.33 2.35; Ni -0.23 -1.02 -3.38; Ni 3.20 0.96 -1.29"}, "moving_most_across_the_top": "the guest", "at_the_end": {"neighbours": {"Ni": {"count": 5, "shortest_Å": 2.34, "mean_Å": 2.48}, "Ta": {"count": 5, "shortest_Å": 2.73, "mean_Å": 2.85}}, "charge_e": null, "moment_μB": 0.0}, "jump_Å": 2.24, "neighbours_left_behind": 4, "other_atoms_that_moved_over_1_Å": [], "band": [[0.0, 0.0], [0.2, 0.06], [0.6, 0.22], [1.1], [1.6, 0.18], [1.9, -0.02], [2.2, -0.13]], "moved_with_spin": false, "rise_in_the_cell's_pressure_from_start_to_top_GPa": 0.09, "estimated_change_at_a_relaxed_volume_eV": {"barrier": 0.01}}}, {"hop": 4, "cell": 3, "between_sites_of": "Ta", "barrier_eV": {"r²SCAN": 0.5, "PBEsol": 0.42, "RPBE": 0.46}, "end_over_start_eV": {"r²SCAN": -0.63, "PBEsol": -0.76, "RPBE": -0.61}, "substitution_energy_eV": {"r²SCAN": -0.03, "PBEsol": -0.04, "RPBE": -0.05}, "binding_to_the_vacancy_eV": {"r²SCAN": -0.49, "PBEsol": -0.49, "RPBE": -0.42}, "activation_over_the_host's_own_atom_eV": {"r²SCAN": 0.84, "PBEsol": 0.81, "RPBE": 0.71}, "barrier_of_the_host's_own_atom_eV": {"r²SCAN": 0.15, "PBEsol": 0.1, "RPBE": 0.17}, "vacancy's_formation_energy_with_no_guest_eV": {"r²SCAN": 2.99, "PBEsol": 3.06, "RPBE": 2.75}, "log10_of_the_hop's_rate_per_s": {"100 °C": {"r²SCAN": 6.1, "PBEsol": 7.2, "RPBE": 6.6, "spread": 1.1}, "400 °C": {"r²SCAN": 9.4, "PBEsol": 10.0, "RPBE": 9.7, "spread": 0.6}}, "in_r²SCAN": {"with_no_vacancy": {"distance_from_the_site_Å": 0.1, "neighbours": {"Ni": {"count": 3, "shortest_Å": 2.26, "mean_Å": 2.35}, "Ta": {"count": 7, "shortest_Å": 2.65, "mean_Å": 2.84}}, "charge_e": null, "moment_μB": 0.0}, "at_the_start": {"neighbours": {"Ni": {"count": 3, "shortest_Å": 2.29, "mean_Å": 2.37}, "Ta": {"count": 4, "shortest_Å": 2.8, "mean_Å": 2.82}}, "charge_e": null, "moment_μB": 0.0, "atoms_near": "Ni 1.22 1.35 1.38; Ni -1.38 -0.75 -1.79; Ni 0.11 -2.36 -0.65; Ni 0.63 2.51 -0.72; Ni 0.24 0.88 -2.53; Ta -2.74 -0.38 0.42; Ta -1.23 1.85 1.71; Ta -1.76 1.86 -1.22; Ta 1.83 -1.87 1.13; Ta 0.55 -0.18 3.14; Ta -0.88 -2.57 1.69; Ta 0.70 -1.44 -2.94; Ni -2.13 -0.60 2.71"}, "at_the_top": {"neighbours": {"Ni": {"count": 3, "shortest_Å": 2.28, "mean_Å": 2.34}, "Ta": {"count": 2, "shortest_Å": 2.77, "mean_Å": 2.82}}, "charge_e": null, "moment_μB": 0.0}, "moving_most_across_the_top": "the guest", "at_the_end": {"neighbours": {"Ni": {"count": 4, "shortest_Å": 2.4, "mean_Å": 2.5}, "Ta": {"count": 5, "shortest_Å": 2.95, "mean_Å": 3.03}}, "charge_e": null, "moment_μB": 0.0}, "jump_Å": 2.73, "neighbours_left_behind": 6, "other_atoms_that_moved_over_1_Å": ["Ni 2.1"], "band": [[0.0, 0.0], [0.7, 0.23], [1.4, 0.47], [2.4, 0.09], [2.7, -0.01], [2.8, -0.16], [2.7, -0.62]], "moved_with_spin": false, "rise_in_the_cell's_pressure_from_start_to_top_GPa": -0.15, "estimated_change_at_a_relaxed_volume_eV": {"barrier": -0.01}}, "notes_on_the_results": {"doubts": ["At the end, a host atom lies over 1 Å from its place in the hop of the host's own atom."]}}], "run_times": ["r²SCAN relaxations and elastic bands in our DFT code, for a hop into a vacancy, 7 runs (99 atoms): 29 to 65 s each on one H100.", "searches for lower electronic states, and single points in r²SCAN, PBEsol and RPBE, in our DFT code, 6 runs (99 to 100 atoms): 58 to 183 s each on one H200.", "a search for paths on the learned potential PET-MAD-S 1.6, 4 runs (99 atoms): 484 to 728 s each on 4 vCPUs (AMD EPYC).", "searches for lower electronic states, and single points in r²SCAN, PBEsol and RPBE, in our DFT code, 9 runs (99 to 100 atoms): 56 to 245 s each on one H100.", "r²SCAN relaxations in our DFT code, of a guest on the host's site, 4 runs (100 atoms): 265 to 418 s each on 8 vCPUs (AMD EPYC 9755).", "r²SCAN relaxations and elastic bands in our DFT code, for a hop into a vacancy (99 atoms): 27 s on one H200.", "r²SCAN relaxation of an element's crystal in our DFT code, 3 runs (1 to 2 atoms): 7 to 11 s each on 8 vCPUs (AMD EPYC).", "PBEsol relaxation of an element's crystal in our DFT code, 3 runs (1 to 2 atoms): 6 to 8 s each on 8 vCPUs (AMD EPYC).", "RPBE relaxation of an element's crystal in our DFT code, 3 runs (1 to 2 atoms): 6 to 9 s each on 8 vCPUs (AMD EPYC)."]}